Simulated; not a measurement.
{"formula": "Rb2Ni(H2P2O7)2·2H2O", "space_group": "P-1", "property": "surface energy and band edges", "of": {"face": "(1 0 0)", "termination": "O, with H at 0.24 Å beneath it as cut"}, "method": {"name": "r²SCAN+U (U = 2.4 eV on Ni) on a slab, with HSE06 for the band edges that are marked so", "program": "dft", "known_error": "Magnets with a gap are untested, and on ten faces of other crystals ionisation energies were on average 0.8 eV too low in r²SCAN and 0.4 eV off in HSE06, and up to 1.7 and 1.1 too low. No slab in those tests had a U."}, "notes": ["The slab was started in the crystal's magnetic order, and no other was tried at the face.", "The band edges are the crystal's own, and leave out the face's states in the gap.", "The moments are sizes, for each element's outermost atoms, however deep those lie. Each is within a sphere whose radius is about 0.4 of its atom's shortest bond, so a change in that bond at the face changes the value by that alone.", "The cut breaks 14.3 Rb–O (3.08 to 3.61 Å) and 3.6 H–O (1.02 Å) bonds per nm², for the two new faces together.", "With a U, the d or f electrons at a face may have several states, and no other was sought.", "The slab is bare and stoichiometric. A learned potential (PET-OMat) chose its cut and starting positions, from which r²SCAN+U relaxed it, with its middle held. A reconstruction may have been missed.", "The remaining notes are on the crystal's structure and ground state.", "In our tests on oxides of divalent Mn or Ni, the gap in r²SCAN with a U was mostly too narrow, by up to 1.8 eV.", "r²SCAN+U can choose the wrong magnetic order, or give one to a crystal that really has none."], "caution": "The crystal's structure or ground state is in some doubt; see the notes after the results.", "structure": {"cell": {"a": 6.935, "b": 7.334, "c": 7.705, "alpha": 81.6, "beta": 70.6, "gamma": 85.56}, "sites": [["Rb", "2i", 0.4041, 0.7805, 0.2071], ["Ni", "1a", 0, 0, 0], ["H", "2i", 0.1159, 0.3198, 0.7957], ["H", "2i", 0.1184, 0.1838, 0.6535], ["H", "2i", 0.2363, 0.466, 0.0452], ["H", "2i", 0.4202, 0.233, 0.4196], ["P", "2i", 0.1517, 0.2326, 0.2604], ["P", "2i", 0.2635, 0.6974, 0.7443], ["O", "2i", 0.0513, 0.2115, 0.7808], ["O", "2i", 0.0899, 0.7332, 0.6444], ["O", "2i", 0.1878, 0.1151, 0.1075], ["O", "2i", 0.2301, 0.155, 0.4166], ["O", "2i", 0.2447, 0.4267, 0.1758], ["O", "2i", 0.2379, 0.504, 0.8464], ["O", "2i", 0.2548, 0.8481, 0.8595], ["O", "2i", 0.4566, 0.7088, 0.5675]], "relaxed_in": "r²SCAN+U (U = 2.4 eV on Ni)", "starting_structure": "a calculated one from the Materials Project", "slab": {"atoms": 93, "thickness_A": 19.6, "surface_cell": {"a": 7.33, "b": 7.71, "gamma": 81.6}}}, "values": {"surface_energy_J_per_m2": 0.34, "ionisation_energy_eV": 6.74, "electron_affinity_eV": 1.64, "ionisation_energy_hse06_eV": 7.37, "electron_affinity_hse06_eV": 1.12, "gap_at_face_eV": 4.91, "filled_surface_states_above_valence_top_eV": 0.19, "tensile_surface_stress_averaged_over_directions_N_per_m": 0.0, "outer_atoms_move_out_from_slab_middle_A": {"O": 0.03}, "moment_within_spheres_of_topmost_atoms_μB": {"Ni": 1.74}, "their_moment_within_spheres_in_the_crystal_μB": {"Ni": 1.75}}, "ground_state": {"method": "r²SCAN+U", "program": "dft", "energy_above_hull_meV_per_atom": 0, "magnetic_order": "ferromagnetic", "kind_of_order_is_decided_in_this_method": false}, "notes_on_the_results": {"notes": ["Relaxing forms new H–O bonds of 0.96 Å in place of severed ones.", "The remaining notes are on the crystal's structure and ground state.", "The magnetic order is undecided, since the lowest states are too close to rank with confidence.", "The gap depends on the order: in r²SCAN+U and on the same k-points, another state, with opposed spins and no net moment, has a gap that is 0.05 eV wider."]}, "run_times": {"this_property": ["The learned potential PET-OMat, first guess at the structure, which DFT may not use (31 atoms): 25 s on 4 vCPUs (AMD EPYC).", "The learned potential PET-OMat, screening and relaxations of candidate slabs, 4 runs: from 2.9 min (at most 96 atoms, 1 face) to 14 min (at most 96 atoms, 12 faces) on 16 vCPUs (AMD EPYC), summing to 26 min.", "r²SCAN+U relaxation in a fixed cell, 6 runs (9 k-points, spin-polarised, cell with vacuum): from 75 s (93 atoms, 6 steps) to 2.4 min (93 atoms, 13 steps) on 16 vCPUs (AMD EPYC), summing to 10 min.", "r²SCAN+U single point, 12 runs (spin-polarised): from 11 s (31 atoms, 36 k-points) to 54 s (93 atoms, 9 k-points, cell with vacuum) on 16 vCPUs (AMD EPYC), summing to 6.3 min.", "r²SCAN+U single point with band energies, 5 runs (spin-polarised): from 11 s (31 atoms, 18 k-points, bands at 1 k-point) to 1.9 min (93 atoms, 9 k-points, bands at 20 k-points, cell with vacuum) on 16 vCPUs (AMD EPYC), summing to 6.1 min.", "HSE06 single point with band energies (31 atoms, 18 k-points, bands at 7 k-points, spin-polarised): 57 s on 16 vCPUs (AMD EPYC).", "HSE06 single point, 3 runs (62 atoms, 4 k-points, spin-polarised, cell with vacuum): 94 s to 1.8 min each on 16 vCPUs (AMD EPYC), summing to 5.1 min.", "Together these used 15 vCPU-hours.", "These runs were for 3 cuts of its faces together."]}}